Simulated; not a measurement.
{"formula": "Sr2InGa3Al4", "space_group": "P-4m2", "property": "Bader charges", "method": {"name": "r²SCAN, with Bader's analysis of the density", "program": "our DFT code", "known_error": "In our tests on over 100 crystals, our DFT code's and VASP's mean charges of an element differed by 0.01 e in the median, and by about 0.3 e at most, in perchlorates, where our DFT code's match a calculation with all the electrons."}, "notes": ["Sites are numbered by element in the order of the structure's list, and are given only where an element's atoms differ by 0.05 e or more.", "A Bader charge is not an oxidation state: in a salt it's usually smaller, and in an alloy it also counts how the atoms share the space.", "Our own script averages the atoms' charges, and gives any maximum of the density on a bond between two like atoms of a non-metal or metalloid to those atoms.", "Electrons between the atoms, as in an electride, count as an atom's unless the density has a maximum there."], "values": {"mean_charges_e": {"Sr": 1.36, "In": -1.0, "Ga": -1.6, "Al": 0.78}, "charges_of_unlike_sites_e": {"Ga1": -0.95, "Ga2": -1.93, "Al1": 0.83, "Al2": 0.82, "Al3": 0.73}, "mean_basin_volumes_Å3": {"Sr": 19.8, "In": 29.6, "Ga": 29.8, "Al": 15.8}}, "structure": {"cell": {"a": 4.492, "c": 11.004}, "sites": [["Sr", "2g", 0, 0.5, 0.2535], ["In", "1a", 0, 0, 0], ["Ga", "1b", 0.5, 0.5, 0], ["Ga", "2g", 0, 0.5, 0.63], ["Al", "1c", 0.5, 0.5, 0.5], ["Al", "1d", 0, 0, 0.5], ["Al", "2g", 0, 0.5, 0.8606]], "relaxed_in": "r²SCAN", "starting_structure": "a calculated one from the Alexandria database"}, "ground_state": {"method": "r²SCAN", "program": "our DFT code", "energy_above_hull_meV_per_atom": 45, "magnetic_order": "none"}, "run_times": {"this_property": ["Our DFT code, r²SCAN single point with Bader charges (10 atoms, 384 k-points): 31 s on 4 vCPUs (AMD EPYC)."]}}